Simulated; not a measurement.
{"formula": "Ca2Pd4Ga3Si", "space_group": "P-4m2", "property": "optical response and colour of a metal", "method": {"name": "r²SCAN", "program": "dft", "known_error": "In our tests on 21 metals, its reflectance near 633 nm missed the measured one by 4 percentage points in the median, but by 19 to 28 in copper, TiN and AuAl₂, and in an earlier test by 38 in VN."}, "notes": ["The spectrum is that of independent particles, without local fields or spin–orbit coupling. The free electrons' damping isn't calculated, but taken as 0.1 eV. The transitions between bands are smeared by 0.1 eV, and their lifetimes, which would smooth peaks and dips, are left out.", "A reflectance is a flat surface's at normal incidence, and the colour is that of its mirror reflection in daylight. They and ε are means over polarisations. The film is free-standing and has that mean ε, and the sunlight is AM1.5G. The sphere is far smaller than the wavelength, and a value for a range is a mean over photon energy.", "The lowest plasmon is taken as the first energy at which ε₁ rises through zero with an ε₂ under 2, or under 5 if that zero is sharp. The strongest peak of energy loss can lie far higher. Over 8 eV ε₁ often grazes zero, so the plasmon can be many eV wide, and another zero could have counted. Its energy hasn't been tested against measurement."], "structure": {"cell": {"a": 4.221, "c": 10.353}, "sites": [["Ca", "2g", 0, 0.5, 0.2561], ["Pd", "1a", 0, 0, 0], ["Pd", "1b", 0.5, 0.5, 0], ["Pd", "2g", 0, 0.5, 0.6268], ["Ga", "1c", 0.5, 0.5, 0.5], ["Ga", "2g", 0, 0.5, 0.8681], ["Si", "1d", 0, 0, 0.5]], "relaxed_in": "r²SCAN", "starting_structure": "a calculated one from the Alexandria database"}, "values": {"unscreened_plasma_energy_of_free_electrons_eV": 4.59, "least_unscreened_plasma_energy_over_polarisations_eV": 3.86, "polarisation_of_plasmon_and_onset": "across c", "lowest_plasmon_eV": 12.94, "interband_onset_eV": null, "reflectance_percent": {"450 nm": 59, "550 nm": 72, "633 nm": 74, "650 nm": 73}, "permittivity_at_633_nm": {"ε1": -15, "ε2": 14}, "interband_ε2": {"0.5 eV": 95, "0.75 eV": 55, "1 eV": 37, "1.25 eV": 32, "1.5 eV": 23, "2 eV": 13, "3 eV": 5.2, "5 eV": 6.2}, "plasmonic_quality_−ε1/ε2_at_633_nm": 1.1, "colour_CIELAB": {"L*": 88, "a*": -2, "b*": 10, "C*": 10}, "sunlight_absorbed_by_an_opaque_piece_percent": 29, "daylight_through_a_10_nm_film_percent": 35, "width_of_hyperbolic_range_eV": 0.0, "absorption_of_a_small_sphere_in_water_um2_per_um3": {"400 to 700 nm": 30, "700 to 1350 nm": 4.0}, "mean_interband_ε2_from_800_to_2500_nm": 44}, "ground_state": {"method": "r²SCAN", "program": "dft", "energy_above_hull_meV_per_atom": 41, "magnetic_order": "none"}, "notes_on_the_results": {"notes": ["The free electrons' plasma energy is 4.59 eV (4.9 across c and 3.9 along c). The plasmon is given for light polarised across c, where the crystal conducts best. That polarisation's ε₁ first rises through zero at 4.37 eV, but with an ε₂ of 4.2 that is too damped to count as a plasmon. With such a loss a zero counts only if its width is under a fifth of its energy, and this one's width is 2.53 eV. The lowest zero that is sharp, or has little loss, is the plasmon at 12.94 eV.", "Up to 8 eV, the mean ε₂ of the transitions between bands has a local peak of 6.2 at 5.0 eV. For light polarised across c, the ε₂ of the transitions between bands is already over 1 at 0.3 eV, the lowest energy that is looked at, so no onset is given. A clear window, in which it stays under 1 just above the plasmon, is looked for only where the plasmon lies under 5 eV.", "At 633 nm, depending on the polarisation, it reflects 73% across c and 76% along c, a contrast of 3 points.", "Between 0.5 and 5 eV, a small sphere of it in water absorbs with its most prominent peak at 3.20 eV, where its cross-section for each volume is 69 μm² per μm³ and ε is −1.5 + 3.7i for the polarisation that absorbs most. The sphere's plasmon needs ε₁ near −3.5 and a small ε₂.", "From 4.97 eV to 7.27 eV, ε₁ is negative for one polarisation and positive for another, and that is the widest of several such stretches. But to count as hyperbolic it has to be larger in size than ε₂ in both, and no such range is 0.05 eV wide. Within that stretch it comes nearest at 6.16 eV, where ε is 0.42 + 4.4i across c and −0.94 + 4.2i along c."]}, "run_times": {"this_property": ["r²SCAN single point with independent-particle optics (10 atoms, 300 k-points, 75-point k-mesh for the optics, 158 bands, k·p interpolation between the k-points): 91 s on 4 vCPUs (AMD EPYC)."]}}